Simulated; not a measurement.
{"step": "the O vacancy + H₂ → 2 H on its cations", "site": "a vacancy of O", "place": "2.8 Å into the amorphous Al₂O₃ from interface 1, the upper (001) face of Si under Al₂O₃", "stack": "Al₂O₃ on Si(001)", "series": ["the reactions of one O vacancy (at O213, a vacancy of O) in a stack of Al₂O₃ on Si(001), by the reagent", "the step the O vacancy + H₂ → 2 H on its cations, at the O vacancy of amorphous Al₂O₃ in a stack of Al₂O₃ on Si(001), by its depth at interface 1, the upper (001) face of Si under Al₂O₃"], "model": "The clean cell has 255 atoms and is 10.9 × 10.9 Å in the plane. It repeats 17 Å of Si and 15 Å of amorphous Al₂O₃, with no vacuum. The cell is a periodic stack of 17 Å of Si(001), at its own r²SCAN lattice in the plane, and 15 Å of amorphous Al₂O₃, of about 3.2 g/cm³. The channel's two faces have 24 Si–O and 4 Si–H bonds, and 2 Si–Si between their own atoms. The film has just enough oxygen to close every shell. The learned potentials NEP89 and PET-MAD melted the film and cooled it over about 110 ps, with restraints that kept the faces' chosen bonds, the layers and a small dipole, and kept it from crystallising. It was chosen from several such quenches for a clean gap and a weak field in the channel, in r²SCAN. r²SCAN made and undid 12 defects in it, to let it settle, and relaxed its atoms and its period. A real interface has many local structures, and this is only one model. The disorder of so small a cell leaves a built-in field of about 0.7 V/nm in the film, in HSE06, which shifts its levels with depth.", "method": "Plane-wave PAW DFT in our DFT code, with waves that fade out about a cutoff of 510 eV and end at 561, the one k-point (¼, ¼, ¼) and 0.01 eV of Gaussian smearing. A model of springs sketched routes for this step, with its possible partners and the sides from which they meet. A learned potential followed those, and proposed 2 routes. The meta-GGA r²SCAN took a single point at each one's top, and relaxed the ends of each, with all atoms free in a fixed lattice. It ran a climbing-image nudged elastic band of five inner images on 1 of them. The screened hybrid HSE06 then relaxed that route's ends and band again. The values in the double range-separated hybrid HISS are single points on HSE06's structures. The values in r²SCAN+rVV10 and the GGA RPBE are single points on r²SCAN's structures. The periodic images of each stage's fitted dipole are removed by this study's own model of layered dielectrics. Every functional's start, top and end were solved with a search for lower electronic states. This is one step at one site of one model, and another mechanism can be lower. The energies have no vibrations, tunnelling or temperature.", "known_errors": "Against 10 measured activation energies of H₂'s reaction with dangling bonds and of the H's loss, with zero-point terms, HSE06 was 0.35 eV off on average (16% of their size). That missed our marks, but beat predicting no change between like cases. The others' mean misses were: HISS 0.36 eV (17%), r²SCAN 0.39 eV (18%). At the Si and Ge of a channel, its barriers counted from H₂ in the gas were on average 0.33 eV too low (21%), and its energies to free an H atom 0.48 eV too high (18%). Some of the measured barriers count from H₂ dissolved in the oxide, which could move that first error by 0.1 eV (6%) either way. Those are all in Si, SiGe, SiC or SiO₂, and no other material's, passivant's or step's energy was checked. In 162 cases drawn at random, a wider search from another seed found a top over 0.1 eV lower in r²SCAN for 11, by up to 1.05 eV (65% of its barrier). In 124 cases, VASP's r²SCAN barrier on the same structures differed by 0.01 eV on average (0.9%). A site alone was relaxed once from the clean stack's structure, with no search for lower forms. ", "notes": ["The two paths differ in whether Al168–O186 changes, so some of the functionals' spread may come from that."], "conventions": "The reaction energy is the end's less the start's. Each is this route's own local minimum, with the reactants or the products side by side, and their lowest form can lie well under it. Atoms keep their numbers in the clean stack, but for added ones and the site's own H, which follow those, and z runs across the layers. Each near atom is given in one periodic image, so a bond may cross the cell's edge. An IAO charge is an atom's charge in our DFT code's intrinsic atomic orbitals.", "bonds_in_HSE06": {"broken": ["O110–Al197", "Al132–O186", "H256–H257"], "formed": ["Al158–O239", "Al158–H256", "Al168–O186", "Al197–H256", "Al197–H257"]}, "barrier_eV": {"HSE06": 0.78, "HISS": 0.82, "r²SCAN": 0.7, "r²SCAN+rVV10": 0.71, "RPBE": 0.81}, "reverse_barrier_eV": {"HSE06": 1.87, "HISS": 2.09, "r²SCAN": 1.88, "r²SCAN+rVV10": 1.85, "RPBE": 1.75}, "reaction_energy_eV": {"HSE06": -1.1, "HISS": -1.27, "r²SCAN": -1.17, "r²SCAN+rVV10": -1.14, "RPBE": -0.94}, "eV over the neutral site alone and H₂ in the gas": {"start": {"HSE06": 0.34, "HISS": 0.29, "r²SCAN": 0.28, "r²SCAN+rVV10": 0.17, "RPBE": 0.62}, "top": {"HSE06": 1.12, "HISS": 1.11, "r²SCAN": 0.98, "r²SCAN+rVV10": 0.87, "RPBE": 1.43}, "end": {"HSE06": -0.76, "HISS": -0.98, "r²SCAN": -0.9, "r²SCAN+rVV10": -0.98, "RPBE": -0.32}}, "agreement_of_the_functionals": {"spread_of_the_barrier": "0.12 eV, or 15% of HSE06's barrier", "all_give_the_reaction_energy_one_sign": true}, "paths": {"HSE06": {"distance_along_it_angstrom": [0.0, 2.17, 3.4, 4.29, 5.39, 6.46, 7.72], "uncorrected_energy_eV": [0.0, 0.78, -0.52, -0.77, -0.87, -1.01, -1.08], "lengths_angstrom": {"O110–Al197": [2.0, 1.97, 1.93, 2.03, 2.58, 2.83, 2.98], "Al132–O186": [2.07, 2.17, 2.44, 2.56, 2.65, 2.62, 2.59], "Al158–O239": [2.68, 2.61, 2.61, 2.48, 2.13, 2.06, 2.08], "Al158–H256": [4.2, 3.15, 3.37, 3.07, 2.66, 1.83, 1.71], "Al158–H257": [3.62, 2.16, 1.6, 1.58, 1.69, 2.0, 2.91], "Al168–O186": [2.38, 2.28, 2.12, 2.08, 2.02, 2.05, 2.07], "Al197–H256": [3.52, 2.61, 2.25, 1.73, 1.63, 1.82, 1.91], "Al197–H257": [3.28, 2.0, 1.9, 2.14, 1.93, 1.68, 1.61], "Al214–H256": [2.62, 1.79, 1.69, 1.92, 2.8, 3.1, 2.78], "H256–H257": [0.75, 1.05, 2.01, 2.05, 2.22, 2.19, 2.46]}}, "r²SCAN": {"distance_along_it_angstrom": [0.0, 1.0, 2.17, 3.4, 4.71, 5.85, 7.32], "uncorrected_energy_eV": [0.0, 0.11, 0.7, -0.59, -0.86, -1.07, -1.16], "lengths_angstrom": {"O110–Al197": [2.01, 2.03, 1.99, 1.94, 2.29, 2.84, 2.99], "Al132–O186": [2.09, 2.29, 2.42, 2.55, 2.66, 2.65, 2.6], "Al158–O239": [2.67, 2.54, 2.45, 2.47, 2.14, 2.06, 2.07], "Al158–H256": [4.17, 3.74, 3.22, 3.38, 2.79, 1.98, 1.71], "Al158–H257": [3.6, 3.01, 2.23, 1.6, 1.66, 1.86, 2.88], "Al197–H256": [3.5, 3.13, 2.63, 2.19, 1.65, 1.75, 1.9], "Al197–H257": [3.27, 2.57, 1.99, 1.88, 2.04, 1.73, 1.6], "Al214–H256": [2.6, 2.32, 1.81, 1.7, 2.39, 3.09, 2.79], "H256–H257": [0.74, 0.76, 1.04, 1.98, 2.19, 2.17, 2.45]}}}, "hydrogen's_vibrations_in_r²SCAN": {"moving_atoms_with_all_others_held": ["H256", "H257"], "harmonic_modes_per_cm": {"start": [244, 323, 386, 494, 574, 4338], "top": ["902i", 830, 981, 1223, 1360, 1410], "end": [551, 895, 1050, 1154, 1441, 1819], "H₂ in the gas": [4437]}, "zero_point_energy_to_add_eV": {"barrier": {"H": -0.034, "D": -0.024}, "top_over_H₂_in_the_gas": {"H": 0.08, "D": 0.06}, "reverse_barrier": {"H": -0.069, "D": -0.049}, "reaction_energy": {"H": 0.034, "D": 0.024}}}, "rates": {"about": "Estimates as (kT/h) exp(−barrier/kT), with any zero-point term above, and with no entropy or tunnelling. They are for atoms that already lie as at that end, so the supply of a reactant isn't in them. A barrier under 0.15 eV has none, nor has a path with no top between its ends, or an end that is held or that lies over a dip. The isotope ratio is from the harmonic partition functions of the modes above. An error of 0.1 eV is a factor of 18 at 125 °C, and of 6 at 400 °C.", "forward at 125 °C": {"log10_per_second": {"HSE06": 3.5, "HISS": 3.0, "r²SCAN": 4.5, "r²SCAN+rVV10": 4.4, "RPBE": 3.1}, "spread_in_decades": 1.5, "rate_over_that_with_D_for_every_moving_H": 2.7}, "forward at 400 °C": {"log10_per_second": {"HSE06": 7.6, "HISS": 7.3, "r²SCAN": 8.2, "r²SCAN+rVV10": 8.1, "RPBE": 7.3}, "spread_in_decades": 0.9, "rate_over_that_with_D_for_every_moving_H": 2.3}, "reverse at 125 °C": {"log10_per_second": {"HSE06": -9.9, "HISS": -12.7, "r²SCAN": -10.0, "r²SCAN+rVV10": -9.6, "RPBE": -8.4}, "spread_in_decades": 4.3, "rate_over_that_with_D_for_every_moving_H": 2.0}, "reverse at 400 °C": {"log10_per_second": {"HSE06": -0.3, "HISS": -2.0, "r²SCAN": -0.4, "r²SCAN+rVV10": -0.2, "RPBE": 0.6}, "spread_in_decades": 2.6, "rate_over_that_with_D_for_every_moving_H": 1.6}}, "electrons_in_HSE06": {"gap of Si, eV": 1.13, "start": {"iao_charges": {"H256": 0.01, "H257": 0.01, "Al158": 0.89, "Al197": 1.0, "Al214": 1.3}, "localised orbitals over the valence edge of Si": [{"eV": -0.21, "spin": "both", "filling": 1.0, "largest_shares": {"Al158": 0.27, "Al197": 0.2, "O239": 0.07}}]}, "top": {"iao_charges": {"H256": -0.2, "H257": 0.01, "Al158": 0.95, "Al197": 1.15, "Al214": 1.21}, "localised orbitals over the valence edge of Si": [{"eV": 0.1, "spin": "both", "filling": 1.0, "largest_shares": {"H256": 0.26, "H257": 0.19, "Al158": 0.19, "Al197": 0.08}}]}, "end": {"iao_charges": {"H256": -0.24, "H257": -0.26, "Al158": 1.22, "Al197": 1.08, "Al214": 1.36}, "localised orbitals over the valence edge of Si": [{"eV": -2.15, "spin": "both", "filling": 1.0, "largest_shares": {"H257": 0.3, "H256": 0.08, "O237": 0.08, "O248": 0.06}}]}}, "ends_in_HSE06": {"start": [{"atom": "H256", "bonds_angstrom": {"H257": 0.747}}, {"atom": "H257", "bonds_angstrom": {"H256": 0.747}}, {"atom": "Al158", "bonds_angstrom": {"O144": 1.823, "O177": 1.842, "O156": 1.924, "Al197": 2.77}, "bond_angles_degrees": [92.5, 96.8, 98.9, 104.7, 117.7, 136.5]}, {"atom": "Al197", "bonds_angstrom": {"O239": 1.821, "O248": 1.855, "O110": 1.998, "O238": 2.044, "Al158": 2.77}}, {"atom": "Al214", "bonds_angstrom": {"O216": 1.727, "O139": 1.787, "O155": 1.827, "O248": 1.837}, "bond_angles_degrees": [87.8, 100.7, 102.3, 106.4, 116.0, 143.2]}], "end": [{"atom": "H256", "bonds_angstrom": {"Al158": 1.708, "Al197": 1.907}, "bond_angles_degrees": [104.4]}, {"atom": "H257", "bonds_angstrom": {"Al197": 1.606}}, {"atom": "Al158", "bonds_angstrom": {"H256": 1.708, "O144": 1.795, "O177": 1.808, "O156": 1.946, "O239": 2.083}}, {"atom": "Al197", "bonds_angstrom": {"H257": 1.606, "O248": 1.809, "O238": 1.862, "O239": 1.879, "H256": 1.907}}, {"atom": "Al214", "bonds_angstrom": {"O216": 1.711, "O139": 1.782, "O155": 1.82, "O248": 1.823}, "bond_angles_degrees": [88.0, 101.4, 106.4, 108.0, 123.2, 132.2]}]}, "near_atoms_in_HSE06_angstrom": {"start": {"H257": [-0.02, 0.99, -1.47], "H256": [0.57, 1.44, -1.56], "Al197": [1.19, -1.43, 0.38], "Al214": [1.31, 1.45, 0.95], "Al158": [-1.42, -1.0, 1.21], "O139": [-0.37, 1.95, 1.32], "O248": [2.36, 0.0, 0.54], "O115": [-2.2, 1.19, -1.04], "O110": [0.65, -2.49, -1.23], "Al249": [-1.97, 2.01, 0.52], "O156": [-2.51, 0.52, 1.64], "O105": [1.92, -0.63, -2.38], "O239": [0.47, -2.91, 1.15], "O216": [1.93, 2.62, -0.15], "O144": [-2.73, -2.0, 0.44], "O155": [1.7, 1.73, 2.72], "Si104": [-2.69, 0.52, -2.42], "O177": [-1.55, -1.91, 2.81], "O189": [-0.59, 0.74, 3.75], "O238": [2.7, -2.8, 0.23], "Al148": [0.01, 2.45, 3.09], "H108": [0.47, 3.69, -1.61], "Al137": [3.98, 0.68, 0.02], "Al153": [1.32, -3.86, -0.19], "Si100": [2.98, 0.53, -2.87], "Al168": [-0.18, -3.14, 2.75], "O237": [0.99, -1.98, 3.64], "Al191": [0.31, -0.58, 4.52], "Si91": [1.74, 2.1, -4.07], "O240": [3.67, -2.02, 2.61], "Al167": [2.73, 1.22, 4.01], "Si97": [0.78, 3.94, -3.04], "O159": [1.75, 0.28, 5.14], "O186": [1.8, -4.44, 2.96], "Al132": [0.71, 5.09, 4.07]}, "top, those over 0.1 Å from the start": {"H257": [0.0, 0.0, 0.0], "H256": [0.37, 0.75, -0.62], "Al197": [1.31, -1.47, 0.36], "Al214": [1.25, 1.46, 0.77], "O216": [2.03, 2.67, -0.19]}, "end, those over 0.1 Å from the start": {"H257": [1.19, -0.53, 2.34], "H256": [-0.2, -0.46, 0.31], "Al197": [1.44, -1.23, 0.91], "Al214": [1.47, 1.68, 0.96], "Al158": [-1.4, -1.24, 1.23], "O139": [-0.27, 1.9, 1.3], "O248": [2.43, 0.21, 0.46], "O115": [-2.02, 1.19, -1.11], "O110": [0.42, -2.7, -1.47], "Al249": [-1.87, 1.93, 0.48], "O156": [-2.37, 0.41, 1.61], "O105": [1.84, -0.61, -2.31], "O239": [0.17, -2.6, 1.12], "O216": [1.92, 2.81, -0.23], "O144": [-2.77, -2.09, 0.44], "O155": [1.78, 1.91, 2.74], "O238": [2.51, -2.65, 0.38], "H108": [0.4, 3.78, -1.6], "Al137": [4.05, 0.74, -0.08], "Al153": [1.1, -3.65, -0.19], "Al168": [-0.11, -3.26, 2.8], "O237": [0.91, -2.16, 3.9], "O186": [1.73, -4.22, 2.7], "Al132": [0.57, 4.93, 4.23]}}, "run_times": ["r²SCAN relaxation in our DFT code (255 atoms): 63 s on 16 vCPUs (AMD EPYC).", "r²SCAN single point with a search for lower states in our DFT code, 5 runs (254 to 256 atoms): 119 to 331 s each on 16 vCPUs (AMD EPYC, Intel Xeon).", "sketches of the reaction's routes from a model of springs: 4 s on 2 vCPUs (AMD EPYC).", "searches for saddles and their ends with a learned potential, and not DFT (256 atoms): 40 s on one shared H100.", "r²SCAN single point in our DFT code, 2 runs (256 atoms): 38 to 118 s each on 16 vCPUs (AMD EPYC, Intel Xeon).", "r²SCAN relaxation of a reaction's end in our DFT code, 5 runs (254 to 256 atoms): 100 to 400 s each on 16 vCPUs (Intel Xeon).", "r²SCAN elastic band in our DFT code (256 atoms): 939 s on 16 vCPUs (AMD EPYC).", "HSE06 relaxation in our DFT code (255 atoms): 289 s on 16 vCPUs (AMD EPYC).", "HSE06 single point with a search for lower states in our DFT code (255 atoms): 433 s on 32 vCPUs (AMD EPYC).", "HSE06 relaxation of a reaction's end in our DFT code, 2 runs (256 atoms): 276 to 300 s each on 16 vCPUs (AMD EPYC, Intel Xeon).", "HSE06 elastic band in our DFT code (256 atoms): 4,426 s on 32 vCPUs (Intel Xeon).", "HSE06 single point with a search for lower states in our DFT code, 4 runs (254 to 256 atoms): 32 to 33 s each on one H100.", "HSE06 relaxation of a reaction's end in our DFT code (254 atoms): 16 s on one H100.", "HISS single point with a search for lower states in our DFT code, 4 runs (254 to 256 atoms): 48 to 49 s each on one H100.", "HISS single point with a search for lower states in our DFT code (255 atoms): 512 s on 32 vCPUs (AMD EPYC).", "RPBE single point with a search for lower states in our DFT code, 5 runs (254 to 256 atoms): 86 to 220 s each on 16 vCPUs (AMD EPYC, Intel Xeon).", "r²SCAN+rVV10 single point with a search for lower states in our DFT code, 5 runs (254 to 256 atoms): 145 to 447 s each on 16 vCPUs (AMD EPYC, Intel Xeon).", "r²SCAN displacements of hydrogen in our DFT code, 3 runs (256 atoms): 289 to 617 s each on 16 vCPUs (AMD EPYC, Intel Xeon)."]}